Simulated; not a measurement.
{"formula": "FrCoO2", "space_group": "Cmcm", "property": "electric field gradients and quadrupole couplings", "method": {"name": "r²SCAN+U (U = 2.3 eV on Co)", "program": "dft", "known_error": "In our tests on 74 crystals, none a known magnet or with a U, 83 quadrupole couplings lay typically 10% from the measured ones, but small ones can be far off, and in four salts with nearly degenerate d orbitals Fe's Mössbauer splittings were mostly 1.6 to 3 times too large."}, "notes": ["The gradients are for atoms at rest. Vzz is the tensor's principal value of largest size. A coupling is the size of eQVzz/h, for the isotope's tabulated quadrupole moment Q (Stone, IAEA, INDC(NDS)-0833, 2021).", "We haven't compared a gradient at Fr with measurement, so the known error doesn't cover it.", "The gradients are those of the magnetic state, whose order, uneven filling of the orbitals or slight distortion can give a site a gradient or an asymmetry that the structure's symmetry forbids. Where it makes a site's atoms differ, the largest is given. An NQR line leaves out the hyperfine field of that order, which would split it.", "The values leave out spin–orbit coupling.", "The remaining notes are on the crystal's structure and ground state.", "Nearly all the compounds of Fr from which the hull is built are copies of like elements' compounds, so a missing competing phase is likelier than usual.", "In our tests on oxides, the gap in r²SCAN with a U missed measured ones by 0.5 eV on average, and was about as often too wide as too narrow.", "r²SCAN+U can choose the wrong magnetic order, or give one to a crystal that really has none."], "caution": "The crystal's structure or ground state is in some doubt; see the notes after the results.", "structure": {"cell": {"a": 5.51, "b": 12.431, "c": 5.454}, "sites": [["Fr", "4c", 0, 0.1851, 0.25], ["Co", "4c", 0, 0.4985, 0.25], ["O", "8f", 0, 0.4019, 0.5028]], "relaxed_in": "r²SCAN+U (U = 2.3 eV on Co)", "starting_structure": "a guess, made by putting other elements into another crystal's structure, with its cell estimated from like compounds, by learned potentials and a fit to DFT's volumes"}, "values": {"sites": {"Fr": {"Vzz_1e21_V_per_m2": 17.2, "asymmetry": 0.22}, "Co": {"Vzz_1e21_V_per_m2": 17.4, "asymmetry": 0.15, "Vzz_axis": "along a", "isotope": "59Co", "quadrupole_coupling_size_MHz": 176, "highest_NQR_line_MHz": 37.7}, "O": {"Vzz_1e21_V_per_m2": 2.11, "asymmetry": 0.4, "isotope": "17O", "quadrupole_coupling_size_MHz": 1.31, "highest_NQR_line_MHz": 0.38}}}, "ground_state": {"method": "r²SCAN+U", "program": "dft", "energy_above_hull_meV_per_atom": 17, "magnetic_order": "antiferromagnetic"}, "notes_on_the_results": {"notes": ["By Löwdin's projections, Co's d orbitals hold 7.14 electrons, and dxy + dx²−y² − (dxz + dyz)/2 − dz² is −0.13, with z along the axis of Vzz. These counts move charge from anions to cations, so they compare only between sites with like neighbours, and to about 0.03 electron. A positive imbalance makes Vzz more positive, but uneven p orbitals, which aren't counted, often outweigh it.", "The remaining notes are on the crystal's structure and ground state.", "The crystal's relaxation began in space group C2/c with 8 atoms in the primitive cell, and ended within 0.03 Å of the higher symmetry of space group Cmcm.", "The crystal lies 17 meV per atom above another structure of this formula, one built by analogy with a form of CsCoO₂, in space group Cmce.", "The electrons with a U may settle in several states, and this is the lowest that a search found in this cell."]}, "run_times": {"this_property": ["r²SCAN+U single point with electric field gradients (8 atoms, 240 k-points, spin-polarised): 66 s on 16 vCPUs (Intel Xeon).", "r²SCAN+U single point (8 atoms, 240 k-points, spin-polarised): 82 s on 16 vCPUs (Intel Xeon).", "Together these used 39 vCPU-minutes."]}}